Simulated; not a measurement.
{"formula": "SrPd2Ag10", "space_group": "Fmmm", "property": "relaxed structure and formation energy", "method": {"name": "r²SCAN", "program": "dft", "known_error": "On alloys and other crystals with few anions or none in our tests, it missed measured formation enthalpies by 0.05 eV per atom and volumes by 1.5% on average. Its competing phases and elements may have used any of our builds. Put on one zero, their energies agreed within 0.13 meV per atom in nine of ten, but about one magnetic run in fifty ended in another state."}, "notes": ["A learned potential took the relaxation's first steps, and DFT finished it. No distortion of lower symmetry was looked for, except any that an order of spins or orbitals brings, so the crystal may be unstable against one.", "The hull is built from a list of measured and predicted phases of these elements, in the same method. Most of those were relaxed by a learned potential and then loosely by DFT, which in a few left the potential's cell as it was.", "In our tests the cohesive energies of 22 transition metals missed by 0.4 eV per atom on average, and a compound carries its elements' errors in proportion.", "The states at the Fermi level are averaged over about 0.1 eV.", "A label such as Ag1 counts that element's sites, in the structure's order.", "The formation energy is relative to fcc Sr (ferromagnetic in r²SCAN, unlike the real metal; the moments lower that metal by about 8 meV per Sr atom), fcc Pd (ferromagnetic in r²SCAN, unlike the real metal; the moments lower that metal by about 10 meV per Pd atom) and fcc Ag.", "Our list of phases has no other structure of this formula, so none was compared."], "structure": {"cell": {"a": 5.493, "b": 13.23, "c": 13.471}, "sites": [["Sr", "4a", 0, 0, 0], ["Pd", "8e", 0.25, 0.25, 0], ["Ag", "8d", 0.25, 0, 0.25], ["Ag", "16m", 0, 0.1115, 0.3899], ["Ag", "16m", 0, 0.1788, 0.1729]], "relaxed_in": "r²SCAN", "before_relaxation": {"source": "a calculated one from the Alexandria database", "space_group": "Fmmm", "cell": {"a": 5.535, "b": 13.455, "c": 13.623}, "sites": [["Sr", "4a", 0, 0, 0], ["Pd", "8e", 0.25, 0.25, 0], ["Ag", "8d", 0.25, 0, 0.25], ["Ag", "16m", 0, 0.1111, 0.3906], ["Ag", "16m", 0, 0.1789, 0.1725]]}}, "values": {"formation_energy_eV_per_atom": -0.126, "energy_above_hull_meV_per_atom": 32, "cohesive_energy_eV_per_atom": 3.1, "band_gap_eV": 0.0, "states_at_fermi_level_per_eV_per_atom": 0.3, "unenhanced_sommerfeld_coefficient_mJ_per_K2_per_mol_of_atoms": 0.71, "density_g_per_cm3": 9.36, "volume_Å3_per_atom": 18.83, "magnetic_order": "none", "dimensions_of_bonding": 3, "is_polar": false, "nearest_neighbours_Å": {"Pd–Ag": 2.73, "Ag–Ag": 2.75, "Sr–Ag": 3.32}, "neighbours": {"Sr": "16 Ag (4 at 3.32, 8 at 3.45 and 4 at 3.64 Å) and 4 Pd at 3.58 Å", "Pd": "8 Ag (4 at 2.73 and 4 at 2.86 Å), 2 Pd at 2.75 Å and 2 Sr at 3.58 Å [icosahedron]", "Ag1": "10 Ag (2 at 2.75, 4 at 2.76 and 4 at 2.93 Å) and 2 Sr at 3.64 Å [icosahedron]", "Ag2": "2 Pd at 2.73 Å, 8 Ag at 2.76 to 3.06 Å and 2 Sr at 3.45 Å [distorted icosahedron]", "Ag3": "11 Ag at 2.80 to 3.44 Å, 2 Pd at 2.86 Å and 1 Sr at 3.32 Å"}, "lowest_mixture_of_other_formulas": [{"formula": "Ag", "share_of_atoms": 0.538}, {"formula": "SrPd2Ag3", "space_group": "Amm2", "share_of_atoms": 0.462, "formation_energy_eV_per_atom": -0.342, "structure_is_from": "our own calculations"}], "energy_above_that_mixture_meV_per_atom": 32}, "notes_on_the_results": {"notes": ["No lower state came from starting with parallel or opposed spins."]}, "run_times": {"relaxation_and_ground_state": ["The learned potential PET-MAD, first guess at the structure, which DFT may not use (13 atoms): 10 s on 4 vCPUs (AMD EPYC).", "r²SCAN single point, 3 runs (13 atoms): from 10 s (160 k-points, light settings) to 13 s (192 k-points, light settings) on 4 vCPUs (AMD EPYC), summing to 34 s.", "r²SCAN single point, 9 runs: from 8 s (13 atoms, 160 k-points, spin-polarised, light settings) to 3.3 min (26 atoms, 96 k-points, spin-polarised, light settings) on 16 vCPUs, summing to 6.0 min.", "r²SCAN relaxation (13 atoms, 160 k-points, 5 steps): 8 s on 16 vCPUs (AMD EPYC).", "r²SCAN single point with band energies (13 atoms, 180 k-points, bands at 160 k-points): 13 s on 16 vCPUs (AMD EPYC).", "Together these used 1.7 vCPU-hours."]}}